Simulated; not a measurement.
{"formula": "BaIrSi", "space_group": "P4/nmm", "property": "orbital make-up of the electronic states", "method": {"name": "r²SCAN+rVV10, with Löwdin's projections of the states", "program": "our DFT code", "known_error": "In our tests on 61 crystals, our DFT code and VASP agreed within 0.05 eV on a centre and 1 point on a share nine times in ten, but another choice of orbitals often changes a share by 10 to 60% of itself, and typically moves a centre by 0.1 eV, or by 0.3 for an early metal's d and 0.7 for a metal's p."}, "notes": ["Our DFT code projects the states on free atoms' orbitals, made orthogonal by Löwdin's method, and our own script averages over energy, so counts and shares are approximate.", "A shell's centre is the mean energy of the middle 80% of its filled states, over all its element's atoms, and its marks are the means around their 10% and 90% points. Its count includes its share of the bonds, so a formally empty shell has one too.", "Energies are from the Fermi level, and states are counted down to −12 eV, or −17 for Ba 5p and Si 3p. A shell may have gaps between its marks, so its centre is a mean and needn't be a level. Weight in a distant band can pull a mark far out, and the centre too.", "Densities of states are of both spins, and are converged to about 5%, except beside narrow peaks and in dips. Those at the Fermi level are averaged over about 0.1 eV, so beside a steep edge they take in its tail.", "The rest of the states lies in shells that aren't named, such as most elements' outer s, or in no orbital, as between the atoms. Most metals' empty p shells aren't projected on, so their neighbours' counts and shares take in part of that weight.", "The empty d shell of Ba is projected on for the shares, and not for the counts.", "The d shell of Ba is wide enough to take in part of the neighbours' states, so its weight at the Fermi level can be too high.", "These states are calculated without spin–orbit coupling, which would split Ba 5p and Ir 5d."], "caution": "The crystal's structure or ground state is in some doubt; see the notes after the results.", "values": {"filled_shells": {"Ba 5p": {"electrons_per_atom": 6.0, "centre_eV": -14.08, "lower_mark_eV": -14.4, "upper_mark_eV": -13.7}, "Ir 5d": {"electrons_per_atom": 8.2, "centre_eV": -3.49, "lower_mark_eV": -6.2, "upper_mark_eV": -1.5}, "Si 3p": {"electrons_per_atom": 3.2, "centre_eV": -3.52, "lower_mark_eV": -6.9, "upper_mark_eV": -0.9}}, "states_at_the_fermi_level_per_eV_per_atom": 0.44, "mean_states_per_eV_per_atom_in_ranges_from_the_fermi_level": {"−1.5 to 0 eV": 0.48, "−0.3 to 0 eV": 0.29, "0 to 0.3 eV": 0.52, "0 to 1.5 eV": 0.59}, "shares_at_the_fermi_level_percent": {"Ba 5d": 52, "Ir 5d": 15, "Si 3p": 13, "the rest": 19}, "states_at_the_fermi_level_per_eV_per_atom_of_its_element": {"Ba 5d": 0.7, "Ir 5d": 0.2, "Si 3p": 0.18}}, "structure": {"origin_choice": 2, "cell": {"a": 4.112, "c": 9.768}, "sites": [["Ba", "2c", 0.25, 0.25, 0.2941], ["Ir", "2a", 0.75, 0.25, 0], ["Si", "2c", 0.25, 0.25, 0.8764]], "relaxed_in": "r²SCAN+rVV10", "starting_structure": "a calculated one from the Open Quantum Materials Database"}, "ground_state": {"method": "r²SCAN+rVV10", "program": "our DFT code", "energy_above_hull_meV_per_atom": 0, "magnetic_order": "antiferromagnetic"}, "notes_on_the_results": {"notes": ["Within 1.5 eV of the Fermi level the density of states, per eV and atom and averaged over about 0.1 eV, is highest (0.92) at the upper end of that range. Within 1.5 eV of the Fermi level it is lowest (0.24) at −0.25 eV.", "The remaining notes are on the crystal's structure and ground state.", "Each spin is spread over several atoms or lies between them. The spin density's absolute value adds up to 0.36 μB per formula unit, and the moments within atomic spheres, without their signs, to 0.05. The state that counts as parallel spins has a net moment of 0.35 μB per formula unit. DFT often gives a metal weak moments that the real one lacks, so this one's may not be real.", "A further run with spin–orbit coupling ended with markedly other moments than the ground state's, which may or may not be the coupling's doing."]}, "run_times": {"this_property": ["Our DFT code, r²SCAN+rVV10 single point with density of states, 2 runs (12 atoms, 243 k-points, 1,024-point k-mesh for the density of states, spin-polarised): 9.3 to 15 min each on 4 vCPUs (Intel Xeon).", "Of these, the runs added for the analysis of the shells (methods run: r²SCAN+rVV10) used 61 vCPU-minutes.", "Of these, the runs added for the analysis of the Fermi level (methods run: r²SCAN+rVV10) used 37 vCPU-minutes.", "A calculation may also rest on runs that weren't added for it."]}}